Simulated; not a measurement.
{"formula": "CaCuO2", "space_group": "P4/mmm", "property": "electric field gradients and quadrupole couplings", "method": {"name": "r²SCAN", "program": "dft", "known_error": "In our tests on 74 crystals, none a known magnet or with a U, 83 quadrupole couplings lay typically 10% from the measured ones, but small ones can be far off, and in four salts with nearly degenerate d orbitals Fe's Mössbauer splittings were mostly 1.6 to 3 times too large."}, "notes": ["The gradients are for atoms at rest. Vzz is the tensor's principal value of largest size. A coupling is the size of eQVzz/h, for the isotope's tabulated quadrupole moment Q (Stone, IAEA, INDC(NDS)-0833, 2021).", "The gradients are those of the magnetic state, whose order, uneven filling of the orbitals or slight distortion can give a site a gradient or an asymmetry that the structure's symmetry forbids. Where it makes a site's atoms differ, the largest is given. An NQR line leaves out the hyperfine field of that order, which would split it.", "The remaining notes are on the crystal's structure and ground state.", "A non-collinear magnetic order, of which none was calculated, may be lower.", "r²SCAN can choose the wrong magnetic order, or give one to a crystal that really has none."], "caution": "The crystal's structure or ground state is in some doubt; see the notes after the results.", "structure": {"cell": {"a": 3.833, "c": 3.165}, "sites": [["Ca", "1a", 0, 0, 0], ["Cu", "1d", 0.5, 0.5, 0.5], ["O", "2e", 0, 0.5, 0.5]], "relaxed_in": "r²SCAN", "starting_structure": "a calculated one from the Materials Project"}, "values": {"sites": {"Ca": {"Vzz_1e21_V_per_m2": -1.18, "asymmetry": 0.0, "isotope": "43Ca", "quadrupole_coupling_size_MHz": 1.16, "highest_NQR_line_MHz": 0.249}, "Cu": {"Vzz_1e21_V_per_m2": -0.42, "asymmetry": 0.0, "Vzz_axis": "along c", "isotope": "63Cu", "quadrupole_coupling_size_MHz": 2.21, "highest_NQR_line_MHz": 1.1}, "O": {"Vzz_1e21_V_per_m2": 11.6, "asymmetry": 0.39, "isotope": "17O", "quadrupole_coupling_size_MHz": 7.2, "highest_NQR_line_MHz": 2.1}}}, "ground_state": {"method": "r²SCAN", "program": "dft", "energy_above_hull_meV_per_atom": 8, "magnetic_order": "antiferromagnetic"}, "notes_on_the_results": {"notes": ["By Löwdin's projections, Cu's d orbitals hold 9.34 electrons, and dxy + dx²−y² − (dxz + dyz)/2 − dz² is −0.45, with z along the axis of Vzz. These counts move charge from anions to cations, so they compare only between sites with like neighbours, and to about 0.03 electron. A positive imbalance makes Vzz more positive, but uneven p orbitals, which aren't counted, often outweigh it.", "The remaining notes are on the crystal's structure and ground state.", "Learned potentials relaxed some other structures of this formula and put them higher, and DFT didn't calculate them, so one may still be lower.", "Without a U, the gap in r²SCAN of a compound with moments on an open d shell can be several times too narrow."]}, "run_times": {"this_property": ["r²SCAN single point with electric field gradients (8 atoms, 8×8×8 k-mesh, spin-polarised): 16 s on 4 vCPUs (AMD EPYC).", "r²SCAN single point (8 atoms, 8×8×8 k-mesh, spin-polarised): 17 s on 4 vCPUs (AMD EPYC).", "Together these used 2.2 vCPU-minutes."]}}